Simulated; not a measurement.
{"formula": "Y3RhO6", "space_group": "R-3", "property": "orbital make-up of the electronic states", "method": {"name": "r²SCAN, with Löwdin's projections of the states", "program": "our DFT code", "known_error": "In our tests on 61 crystals, our DFT code and VASP agreed within 0.05 eV on a centre and 1 point on a share nine times in ten, but another choice of orbitals often changes a share by 10 to 60% of itself, and typically moves a centre by 0.1 eV, or by 0.3 for an early metal's d and 0.7 for a metal's p."}, "notes": ["Our DFT code projects the states on free atoms' orbitals, made orthogonal by Löwdin's method, and our own script averages over energy, so counts and shares are approximate.", "A shell's centre is the mean energy of the middle 80% of its filled states, over all its element's atoms, and its marks are the means around their 10% and 90% points. Its count includes its share of the bonds, so a formally empty shell has one too.", "What a shell has below the lowest energy that is counted, as in the 2s bands of N, O and F, is left out, so its count can be short.", "Energies are from the valence-band top, and states are counted down to −12 eV. A shell may have gaps between its marks, so its centre is a mean and needn't be a level. Weight in a distant band can pull a mark far out, and the centre too.", "The shares of the highest filled and the lowest empty state are means over any states that are degenerate with them. Those within 0.3 eV can differ, since a flatter band nearby can outweigh that state.", "The rest of the states lies in shells that aren't named, such as most elements' outer s, or in no orbital, as between the atoms. Most metals' empty p shells aren't projected on, so their neighbours' counts and shares take in part of that weight.", "The d shell of Y is wide enough to take in part of the neighbours' states, so its weight in the filled states can be too high.", "The remaining notes are on the crystal's structure and ground state.", "In our tests on compounds of Rh, Ir, Pd, Pt or Au with oxygen or a halogen, the gap in r²SCAN was typically 30 to 50% narrower than HSE06's, which may itself be too wide."], "values": {"filled_shells": {"Y 4d": {"electrons_per_atom": 1.2, "centre_eV": -3.82, "lower_mark_eV": -5.2, "upper_mark_eV": -1.9}, "Rh 4d": {"electrons_per_atom": 7.3, "centre_eV": -2.09, "lower_mark_eV": -5.2, "upper_mark_eV": -0.1}, "O 2p": {"electrons_per_atom": 4.9, "centre_eV": -3.36, "lower_mark_eV": -5.1, "upper_mark_eV": -1.7}}, "shares_within_0.3_eV_of_the_valence_band_top_percent": {"Rh 4d": 68, "O 2p": 28, "Y 4d": 3, "the rest": 2}, "shares_within_0.3_eV_of_the_conduction_band_bottom_percent": {"Rh 4d": 55, "O 2p": 25, "Y 4d": 12, "the rest": 8}, "shares_of_the_highest_filled_state_percent": {"Rh 4d": 65, "O 2p": 31, "Y 4d": 2, "the rest": 2}, "shares_of_the_lowest_empty_state_percent": {"Rh 4d": 55, "O 2p": 20, "Y 4d": 15, "the rest": 9}}, "structure": {"cell": {"a": 9.46, "c": 10.572}, "sites": [["Y", "18f", 0.0439, 0.2668, 0.1982], ["Rh", "3a", 0, 0, 0], ["Rh", "3b", 0, 0, 0.5], ["O", "18f", 0.0291, 0.1885, 0.885], ["O", "18f", 0.0296, 0.207, 0.4025]], "relaxed_in": "r²SCAN", "starting_structure": "a calculated one from the Alexandria database"}, "ground_state": {"method": "r²SCAN", "program": "our DFT code", "energy_above_hull_meV_per_atom": 32, "magnetic_order": "none"}, "run_times": {"this_property": ["Our DFT code, r²SCAN single point with density of states (20 atoms, 4×4×4 k-mesh, 9×9×9 k-mesh for the density of states): 31 s on 16 vCPUs (AMD EPYC)."]}}